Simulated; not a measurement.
{"formula": "Tl2CeU2Se6", "space_group": "C2/m", "property": "magnetic ground state among collinear orders", "method": {"name": "r²SCAN+rVV10", "program": "dft", "known_error": "On compounds of Ce, Yb and the actinides in our tests, it told rightly whether a magnet has a net moment or is an antiferromagnet in 29 of 41, and gave moments to 30 of 43 that have no magnetic order. Its competing phases and elements may have used any of our builds. Put on one zero, their energies agreed within 0.13 meV per atom in nine of ten, but about one magnetic run in fifty ended in another state."}, "notes": ["The moments are spins alone, and a site's is that within a sphere whose radius is about 0.4 of its atom's shortest bond.", "A label such as Se1 counts that element's sites, in the structure's order.", "The values with spin–orbit coupling rest on a further run, with no atom moved and the spins started along c. All the others leave it out. A small change in Ce's spin doesn't show that the coupling matters little.", "The polarisation is averaged over about 0.1 eV.", "r²SCAN leaves the 4f electron of trivalent Ce at the Fermi level, which can make an insulator a metal. A partly filled 4f shell has several states in r²SCAN, and a calculation can end in one that is up to 0.1 eV per atom above the lowest.", "A partly filled 5f shell has several states in r²SCAN, and a calculation can end in one that is up to 0.1 eV per atom above the lowest, with another gap and another ranking of the magnetic orders.", "The moments on uranium are the spins alone, without the orbital moment, which opposes the spin and is usually as large or larger. The real moments on uranium, and their order, may be quite different, or they may vanish.", "r²SCAN+rVV10 can give a metal moments that are too large, or that the real one lacks, and can choose the wrong order.", "The moment on Ce is the spin alone, without the orbital moment, which opposes the spin and is usually larger."], "caution": "Some of these results are doubtful; see the notes after them.", "values": {"magnetic_order": "ferromagnetic", "kind_of_order_is_decided_in_this_method": false, "net_moment_μB_per_formula_unit": 6.0, "magnetisation_T": 0.2, "site_moments_μB": {"Ce": 1.03, "U": 2.34, "Se1": -0.06, "Se2": -0.05}, "spin_polarisation_at_fermi_level_percent": 100, "whole_band_gap_of_the_insulating_spin_eV": 2.34, "with_spin_orbit": {"sizes_of_spin_moments_μB": {"Ce": 1.03, "U": 2.2}, "net_spin_moment_μB_per_formula_unit": 5.75}, "without_it_on_the_same_k_points": {"sizes_of_spin_moments_μB": {"Ce": 1.03, "U": 2.34}, "net_spin_moment_μB_per_formula_unit": 6.0}, "list_of_orders_from_another_structure_or_filling": [{"order": "spins opposed in 1/3 of the U–U pairs at 4.25 Å, all of the Ce–Ce pairs at 7.97 Å and half of the Ce–U pairs at 4.28 Å", "energy_meV_per_magnetic_atom": -9.5}, {"order": "spins opposed in 2/3 of the U–U pairs at 4.25 Å, none of the Ce–Ce pairs at 7.97 Å and none of the Ce–U pairs at 4.28 Å", "energy_meV_per_magnetic_atom": -3.4}, {"order": "spins opposed in 2/3 of the U–U pairs at 4.25 Å, all of the Ce–Ce pairs at 7.97 Å and none of the Ce–U pairs at 4.28 Å", "energy_meV_per_magnetic_atom": -3.3}, {"order": "parallel spins", "energy_meV_per_magnetic_atom": 0}, {"order": "spins opposed in all of the U–U pairs at 4.25 Å, none of the Ce–Ce pairs at 7.97 Å and half of the Ce–U pairs at 4.28 Å", "energy_meV_per_magnetic_atom": 67}]}, "structure": {"cell": {"a": 7.404, "b": 12.736, "c": 7.974, "beta": 107.64}, "sites": [["Tl", "4g", 0, 0.1646, 0], ["Ce", "2c", 0, 0, 0.5], ["U", "4h", 0, 0.3338, 0.5], ["Se", "4i", 0.2753, 0, 0.2939], ["Se", "8j", 0.2367, 0.1726, 0.7083]], "relaxed_in": "r²SCAN+rVV10", "starting_structure": "a calculated one from the Alexandria database"}, "ground_state": {"method": "r²SCAN+rVV10", "program": "dft", "energy_above_hull_meV_per_atom": 40}, "notes_on_the_results": {"notes": ["By their coarse meshes of k-points, the list's energies can be several meV off.", "The runs in the list of orders had another structure, spin state or filling of the orbitals than the ground state, so their energies don't measure the coupling of its spins.", "The magnetic order is undecided, since an order that lay near or below parallel spins in rougher runs has no final run on this structure. The values are for the lowest that has one.", "This is the lowest state found from 16 collinear starts. The list's distances and energies, per Ce or U atom, are from rougher runs with fewer k-points, on the structure to which parallel spins first relaxed. With the two compared states relaxed and with the full k-points, the best other state (spins opposed in 2/3 of the U–U pairs at 4.25 Å, all of Ce–Ce at 7.97 Å and none of Ce–U at 4.28 Å) lies 19.6 meV per Ce or U atom higher. The list leaves out further states, from −0.3 up.", "Parallel spins gain 22 meV per Ce or U atom in another structure, to which an opposed order led. Much of that gain may come from another filling of the f orbitals, and not from the atoms' moves.", "Another order, which lay 9.5 meV per Ce or U atom below parallel spins in the rougher runs, has no final run on this state's structure. So their lead may be smaller.", "It is a half-metal, with its gap in the minority spin. r²SCAN puts the filled 5f levels of uranium too high and the empty ones too low, which can close a gap, and then makes its magnetic order and spin polarisation unreliable.", "The ground state's bands, in r²SCAN+rVV10, touch or overlap only slightly, and that functional can close a real gap."]}}